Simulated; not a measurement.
{"formula": "BaMgIn2Sn", "space_group": "Imm2", "property": "orbital make-up of the electronic states", "method": {"name": "r²SCAN, with Löwdin's projections of the states", "program": "our DFT code", "known_error": "In our tests on 61 crystals, our DFT code and VASP agreed within 0.05 eV on a centre and 1 point on a share nine times in ten, but another choice of orbitals often changes a share by 10 to 60% of itself, and typically moves a centre by 0.1 eV, or by 0.3 for an early metal's d and 0.7 for a metal's p."}, "notes": ["Our DFT code projects the states on free atoms' orbitals, made orthogonal by Löwdin's method, and our own script averages over energy, so counts and shares are approximate.", "A shell's centre is the mean energy of the middle 80% of its filled states, over all its element's atoms, and its marks are the means around their 10% and 90% points. Its count includes its share of the bonds, so a formally empty shell has one too.", "Energies are from the Fermi level, and states are counted down to −17 eV. A shell may have gaps between its marks, so its centre is a mean and needn't be a level. Weight in a distant band can pull a mark far out, and the centre too.", "Densities of states are of both spins, and are converged to about 5%, except beside narrow peaks and in dips. Those at the Fermi level are averaged over about 0.1 eV, so beside a steep edge they take in its tail.", "The rest of the states lies in shells that aren't named, such as most elements' outer s, or in no orbital, as between the atoms. Most metals' empty p shells aren't projected on, so their neighbours' counts and shares take in part of that weight.", "The empty d shell of Ba is projected on for the shares, and not for the counts.", "The d shell of Ba is wide enough to take in part of the neighbours' states, so its weight at the Fermi level can be too high.", "These states are calculated without spin–orbit coupling, which would split Ba 5p, In 5p and Sn 5p."], "structure": {"cell": {"a": 4.945, "b": 4.939, "c": 12.252}, "sites": [["Ba", "2a", 0, 0, 0], ["Mg", "2b", 0, 0.5, 0.2519], ["In", "2a", 0, 0, 0.6216], ["In", "2b", 0, 0.5, 0.748], ["Sn", "2a", 0, 0, 0.3879]], "relaxed_in": "r²SCAN", "starting_structure": "a calculated one from the Alexandria database"}, "values": {"filled_shells": {"Ba 5p": {"electrons_per_atom": 6.0, "centre_eV": -14.39, "lower_mark_eV": -14.5, "upper_mark_eV": -14.3}, "In 5s": {"electrons_per_atom": 1.2, "centre_eV": -6.09, "lower_mark_eV": -8.7, "upper_mark_eV": -2.5}, "In 5p": {"electrons_per_atom": 2.6, "centre_eV": -2.88, "lower_mark_eV": -7.4, "upper_mark_eV": -0.7}, "Sn 5s": {"electrons_per_atom": 1.5, "centre_eV": -7.74, "lower_mark_eV": -9.0, "upper_mark_eV": -3.6}, "Sn 5p": {"electrons_per_atom": 3.4, "centre_eV": -2.59, "lower_mark_eV": -5.8, "upper_mark_eV": -0.9}}, "states_at_the_fermi_level_per_eV_per_atom": 0.26, "mean_states_per_eV_per_atom_in_ranges_from_the_fermi_level": {"−1.5 to 0 eV": 0.36, "−0.3 to 0 eV": 0.28, "0 to 0.3 eV": 0.33, "0 to 1.5 eV": 0.43}, "shares_at_the_fermi_level_percent": {"In 5p": 37, "Ba 5d": 18, "Sn 5p": 16, "In 5s": 11, "Sn 5s": 5, "the rest": 13}, "states_at_the_fermi_level_per_eV_per_atom_of_its_element": {"Ba 5d": 0.24, "In 5s": 0.069, "In 5p": 0.24, "Sn 5s": 0.067, "Sn 5p": 0.2}}, "ground_state": {"method": "r²SCAN", "program": "our DFT code", "energy_above_hull_meV_per_atom": 43, "magnetic_order": "none"}, "notes_on_the_results": {"notes": ["Within 1.5 eV of the Fermi level the density of states, per eV and atom and averaged over about 0.1 eV, is highest (0.68) at +0.35 eV. Within 1.5 eV of the Fermi level it is lowest (0.22) at +0.05 eV."]}, "run_times": {"this_property": ["Our DFT code, r²SCAN single point with density of states, 2 runs (5 atoms, 8×8×8 k-mesh, 14×14×14 k-mesh for the density of states): 25 to 39 s each on 16 vCPUs (AMD EPYC).", "Of these, the runs added for the analysis of the shells (methods run: r²SCAN) used 6.7 vCPU-minutes.", "Of these, the runs added for the analysis of the Fermi level (methods run: r²SCAN) used 10 vCPU-minutes.", "A calculation may also rest on runs that weren't added for it."]}}